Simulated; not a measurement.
{"formula": "CdZnO2", "space_group": "P3m1", "property": "spin–orbit splittings at the band edges", "method": {"name": "r²SCAN with spin–orbit coupling", "program": "dft", "known_error": "In our tests on 11 semiconductors with no atom heavier than tellurium, r²SCAN's split-off energies were typically 5% under the measured ones (in Carrier and Wei, arXiv:cond-mat/0403409), while its gaps are usually too narrow, and its spin splittings have had only one test against measurement (Sakano et al., arXiv:1205.3005)."}, "notes": ["The bands, and so the gap, were made self-consistent with spin–orbit coupling, with no atom moved.", "The remaining notes are on the crystal's structure and ground state.", "The gap of an oxide of Zn, Cd, In or tetravalent Sn in r²SCAN is often half the real one."], "caution": "Some of these results are doubtful; see the notes after them.", "structure": {"cell": {"a": 3.381, "c": 5.623}, "sites": [["Cd", "1a", 0, 0, 0], ["Zn", "1b", "1/3", "2/3", 0.4928], ["O", "1a", 0, 0, 0.391], ["O", "1b", "1/3", "2/3", 0.8371]], "relaxed_in": "r²SCAN", "starting_structure": "a calculated one from the Materials Project"}, "values": {"r²SCAN_gap_without_the_coupling_eV": 0.43, "r²SCAN_gap_with_the_coupling_eV": 0.42, "valence_top_at": "Γ", "conduction_bottom_at": "Γ", "valence_spin_splitting_meV": 0, "valence_spin_splitting_coefficient_α_eV_Å": 0.11, "conduction_spin_splitting_meV": 0, "conduction_spin_splitting_coefficient_α_eV_Å": 0.09}, "ground_state": {"method": "r²SCAN", "program": "dft", "energy_above_hull_meV_per_atom": 92, "magnetic_order": "none"}, "notes_on_the_results": {"notes": ["r²SCAN's gap with the coupling, 0.42 eV, is well under HSE06's with spin–orbit coupling, 1.48, which can make the spin splittings many times too large.", "Without the coupling, the valence edge at Γ has three levels within 169 meV. With it, the second pair of levels there lies 22 meV lower than the first, and the third 184 meV lower. The closest fit to one threefold level has a split-off energy of 36 meV. That doesn't count as a value, since unrelated levels can fit so small an energy by chance.", "Without the coupling, the conduction edge isn't a threefold level that lies clear of the other bands, so it gets no split-off energy.", "Spins at the valence edge: the band's two branches lie within 1 meV of each other. Near Γ they part by 2αk, with a linear coefficient α of 0.11 eV Å across [0 0 1] and next to nothing along it. The two branches carry next to no spin.", "Spins at the conduction edge: the band's two branches lie within 1 meV of each other. Near Γ they part by 2αk, with a linear coefficient α of 0.09 eV Å across [0 0 1] and next to nothing along it. The spins circle round the point at right angles to k, in Rashba's pattern. Their component along any one axis makes up at most 50% of their squared length, with each direction of k weighted by its splitting squared. Rashba's pattern makes up 100% of the spins' squared length, with the same weights.", "The remaining notes are on the crystal's structure and ground state.", "Another structure of this formula, one from Alexandria in space group Pna2_1, lies 51 meV per atom below the crystal."]}, "run_times": {"this_property": ["r²SCAN+SOC single point with band energies (4 atoms, 320 k-points, with a search for the band edges over many further k-points): 16 s on 4 vCPUs (AMD EPYC)."]}}